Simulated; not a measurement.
{"formula": "RhPd3", "space_group": "I4/mmm", "property": "Bader charges", "method": {"name": "r²SCAN, with Bader's analysis of the density", "program": "our DFT code", "known_error": "In our tests on over 100 crystals, our DFT code's and VASP's mean charges of an element differed by 0.01 e in the median, and by about 0.3 e at most, in perchlorates, where our DFT code's match a calculation with all the electrons."}, "notes": ["A Bader charge is not an oxidation state: in a salt it's usually smaller, and in an alloy it also counts how the atoms share the space.", "Our own script averages the atoms' charges, and gives any maximum of the density on a bond between two like atoms of a non-metal or metalloid to those atoms.", "Electrons between the atoms, as in an electride, count as an atom's unless the density has a maximum there.", "The remaining notes are on the crystal's structure and ground state.", "r²SCAN can give a metal moments that are too large, or that the real one lacks, and can choose the wrong order."], "caution": "The crystal's structure or ground state is in some doubt; see the notes after the results.", "values": {"mean_charges_e": {"Rh": 0.13, "Pd": -0.04}, "mean_basin_volumes_Å3": {"Rh": 14.8, "Pd": 14.7}}, "structure": {"cell": {"a": 3.875, "c": 7.867}, "sites": [["Rh", "2a", 0, 0, 0], ["Pd", "2b", 0, 0, 0.5], ["Pd", "4d", 0, 0.5, 0.25]], "relaxed_in": "r²SCAN", "starting_structure": "a calculated one from the Materials Project"}, "ground_state": {"method": "r²SCAN", "program": "our DFT code", "energy_above_hull_meV_per_atom": 58, "magnetic_order": "ferromagnetic"}, "notes_on_the_results": {"notes": ["The remaining notes are on the crystal's structure and ground state.", "Learned potentials relaxed some other structures of this formula and put them higher, and DFT didn't calculate them, so one may still be lower.", "The ground state leaves out spin–orbit coupling, which is strong on Rh, and can change or remove the moments, and with them the order and any gap."]}, "run_times": {"this_property": ["Our DFT code, r²SCAN single point with Bader charges (4 atoms, 3,456 k-points, spin-polarised): 71 s on 4 vCPUs (Intel Xeon)."]}}